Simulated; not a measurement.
{"formula": "Ba3GaS4Br", "space_group": "Pnma", "property": "spin–orbit splittings at the band edges", "method": {"name": "r²SCAN with spin–orbit coupling", "program": "dft", "known_error": "In our tests on 11 semiconductors with no atom heavier than tellurium, r²SCAN's split-off energies were typically 5% under the measured ones (in Carrier and Wei, arXiv:cond-mat/0403409), while its gaps are usually too narrow, and its spin splittings have had only one test against measurement (Sakano et al., arXiv:1205.3005)."}, "notes": ["The bands, and so the gap, were made self-consistent with spin–orbit coupling, with no atom moved.", "The crystal has an inversion, which with time reversal keeps every level twofold, so no band's spins are split.", "The remaining notes are on the crystal's structure and ground state.", "The gap in r²SCAN+rVV10 is typically 20 to 30% too narrow, by our tests."], "structure": {"cell": {"a": 12.38, "b": 9.638, "c": 8.455}, "sites": [["Ba", "4c", 0.0244, 0.25, 0.0845], ["Ba", "8d", 0.164, 0.0198, 0.5864], ["Ga", "4c", 0.3936, 0.25, 0.8093], ["S", "4c", 0.2136, 0.25, 0.8593], ["S", "4c", 0.4925, 0.25, 0.0355], ["S", "8d", 0.0724, 0.549, 0.1869], ["Br", "4c", 0.267, 0.25, 0.3293]], "relaxed_in": "r²SCAN+rVV10", "starting_structure": "a measured one from the Crystallography Open Database"}, "values": {"r²SCAN_gap_without_the_coupling_eV": 3.53, "r²SCAN_gap_with_the_coupling_eV": 3.51, "valence_top_at": "Γ", "conduction_bottom_at": "Γ", "valence_spin_splitting_meV": 0, "valence_spin_splitting_coefficient_α_eV_Å": 0, "conduction_spin_splitting_meV": 0, "conduction_spin_splitting_coefficient_α_eV_Å": 0}, "ground_state": {"method": "r²SCAN+rVV10", "program": "dft", "energy_above_hull_meV_per_atom": 0, "magnetic_order": "none"}, "notes_on_the_results": {"notes": ["Without the coupling, neither edge is a threefold level that lies clear of the other bands, so no split-off energy is given."]}, "run_times": {"this_property": ["r²SCAN single point (36 atoms, 12 k-points): 26 s on 4 vCPUs (AMD EPYC).", "r²SCAN single point (36 atoms, 54 k-points): 11 s on 16 vCPUs (AMD EPYC).", "r²SCAN single point with band energies, 2 runs (36 atoms, 12 k-points): 11 s (bands at 4 k-points) and 35 s (bands at 47 k-points) on 16 vCPUs (AMD EPYC).", "r²SCAN+SOC single point with band energies (36 atoms, 12 k-points, with a search for the band edges over many further k-points): 92 s on 16 vCPUs (AMD EPYC).", "Together these used 41 vCPU-minutes."]}}